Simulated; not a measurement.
{"fragment": "Hacac", "formula": "C5H8O2", "abbreviations": {"Hacac": "acetylacetone (enol), C5H8O2"}, "face": "RuAl(110)", "about": "Part of a network of reactions for the thermal atomic layer deposition of RuAl on itself. The slab was cut from the crystal at rev-vdW-DF2's lattice (a = 2.993 Å), and is 6.3 Å thick, with its lowest 50% of atoms held and Al and Ru outermost. In rev-vdW-DF2 its surface energy is 42% above that of the lowest face that was tried, (100), at chemical potentials midway between those of the film's equilibria with its two neighbouring solids. In rev-vdW-DF2's tests of this slab with Cl, CO and an adatom, a finer k-mesh than the energies' moved an energy of adsorption by up to 0.007 eV (0.4%), a wider cell (where the site was the same) by 0.01 eV (0.6%), and more held layers by 0.05 eV (2.7%), where the percentages are of those energies' mean size. The clean slab has no moment in rev-vdW-DF2, but r²SCAN+rVV10 has a magnetic state that is 1 meV an atom lower, which isn't used.", "method": "Plane-wave PAW DFT. rev-vdW-DF2 made the structures and vibrations, from starts that learned potentials proposed, and r²SCAN+rVV10, optB88-vdW and RPBE are single points on those structures. optB88-vdW is close kin to rev-vdW-DF2, so their agreement shows little, and RPBE has no dispersion, so it binds large fragments too weakly. A star marks what is adsorbed. Each fragment is alone in its cell on a clean face, where a film that grows is crowded and rough. Energies are electronic, with no zero-point energy unless they say so. The slab is Al32Ru32, with its lowest 32 atoms held, in a cell of 1.01 nm² by 22.5 Å, with a dipole correction. Its k-mesh is 2×2 shifted for structures and 3×3 for energies, which are extrapolated from a Gaussian smearing of 0.2 eV. Each energy had a search for lower electronic states. rev-vdW-DF2's also tested for a magnet, and the other methods have spin only where it found one. Free molecules and solids were relaxed in rev-vdW-DF2 too, in cells and meshes of their own, and each method has one cutoff for them and the slab. Atoms count as bonded within 1.22 times the sum of their covalent radii plus 0.1 Å, and hollows of different stacking aren't told apart. Wavenumbers are with the slab held still, so by the reduced mass the stretch of a bond to one of its atoms is too low, by up to about half where that atom is much the lighter.", "search": "The learned potential PET-MAD relaxed 112 starts, which were made by docking it at random sites. It then tried 96 changes to the lowest. Another learned potential relaxed 144 more starts. DFT relaxed 5 of the proposed structures.", "known_errors": ["Against 9 binding energies of H, O and small molecules on Ru, Rh and Ir, derived from measurements, the mean absolute error was 0.33 eV (29% of the mean size) in rev-vdW-DF2, 0.49 (43%) in r²SCAN+rVV10, 0.33 (29%) in optB88-vdW and 0.29 (25%) in RPBE. In rev-vdW-DF2, all of them were too strong. RPBE's error is mostly that of NH₃ and two alkanes, which it binds too weakly or not at all. In rev-vdW-DF2, 7 differences between them of over 0.2 eV (0.61 on average) were 25% off, and 100% had the right sign. So rev-vdW-DF2 missed our pass mark (0.2 eV and 25%, with differences under 50% off and 85% right in sign). Trends between faces are barely tested. No measured case had a halogen, a precursor or a large ligand, or was on Mo or a compound.", "A random 75 early fragments were searched again, about three times as hard and from another seed. In rev-vdW-DF2 that found a state over 0.1 eV lower (3% of a mean formation energy) in 6 of them, by at most 0.8 eV. The larger ones among them had had about 50 to 65 starts on PET-MAD, where later ones have 112."], "adsorption_energy_eV": {"reaction": "Hacac(g) → Hacac*", "rev-vdW-DF2": -1.79, "r²SCAN+rVV10": -2.0, "optB88-vdW": -1.76, "RPBE": 0.03, "range": "2.03 eV, 146% of their mean size (0.24 eV without RPBE)", "signs": "too near zero to tell"}, "formation_energy_eV": {"reaction": "5 CH4(g) + 2 H2O(g) → Hacac* + 8 H2(g)", "rev-vdW-DF2": 3.51, "r²SCAN+rVV10": 4.02, "optB88-vdW": 3.47, "RPBE": 6.15, "range": "2.68 eV, 63% of their mean size (0.55 eV without RPBE)", "signs": "agree"}, "desorption": {"about": "Whole, by detailed balance with an ideal gas, assuming that every collision sticks with no barrier, on 15 sites a nm². It may react sooner. The adsorbate's atoms vibrate harmonically on a rigid slab, with imaginary modes and those under 50 cm⁻¹ raised to that, which understates the entropy of what is loosely bound.", "°C": [200, 300, 400], "rev-vdW-DF2_zero_point_change_on_adsorbing_eV": -0.01, "free_energy_of_adsorption_at_10_Pa_eV": {"rev-vdW-DF2": [-0.27, 0.04, 0.35], "r²SCAN+rVV10": [-0.48, -0.17, 0.14], "optB88-vdW": [-0.24, 0.07, 0.38]}, "log10_rate_constant_per_s": {"rev-vdW-DF2": [1.0, 4.2, 6.4], "r²SCAN+rVV10": [-1.3, 2.4, 4.9], "optB88-vdW": [1.3, 4.5, 6.7], "range": [2.6, 2.1, 1.8]}, "unbound_at_this_structure_or_too_weakly_bound_for_a_rate_in": ["RPBE"]}, "in_rev-vdW-DF2": {"bonded": "C to 1 Ru (×3); O to 2 Al and 1 Ru; O to 1 Al", "bonds_to_the_slab_Å": {"C5–Ru(s)": [2.11], "O6–Al(s)": [1.99, 2.15], "O6–Ru(s)": [2.21], "C7–Ru(s)": [2.17], "C9–Ru(s)": [2.2], "O14–Al(s)": [2.08]}, "own_bonds_Å": {"C1–C5": 1.51, "C5–O6": 1.42, "C5–C7": 1.49, "C7–C9": 1.43, "C9–C10": 1.51, "C9–O14": 1.47}, "bader_charge_e": -1.28, "bader_charges_e": {"C1": 0.03, "C5": 0.35, "O6": -1.28, "C7": -0.13, "C9": 0.22, "C10": 0.03, "O14": -1.16}, "work_function_eV": {"clean": 4.91, "with_it": 4.08}, "d_band_centre_of_the_bonded_atoms_when_clean_eV": -0.83, "largest_move_of_a_slab_atom_Å": 0.19, "wavenumbers_cm-1": "101 109 142 184 202 221 231 239 268 311 339 369 443 476 491 537 543 581 712 769 847 916 981 1008 1024 1064 1106 1118 1180 1235 1343 1356 1406 1416 1424 1427 1447 2902 2903 2965 2973 2987 3021 3035 3390", "poses_and_their_eV_above_it_on_the_structures_mesh": [["C to 1 Ru (×3); O to 2 Al and 1 Ru; O to 1 Al", 0.0], ["C to 1 Ru (×3); O to 1 Al; O to 1 Ru", 0.15], ["C to 1 Ru (×3); H to 1 Ru; C to 1 Al and 1 Ru; O to 1 Al (×2)", 0.18], ["C to 1 Ru (×3); O to 1 Al and 1 Ru", 0.22], ["C to 1 Ru (×2); O to 1 Al; C to 2 Ru", 0.36]], "structure_Å": "C1 0.00 0.00 3.08; H2 0.75 -0.77 3.31; H3 0.52 0.94 2.82; H4 -0.62 0.17 3.97; C5 -0.87 -0.46 1.93; O6 -1.67 0.56 1.37; C7 -1.69 -1.69 2.09; H8 -2.61 -1.56 2.66; C9 -1.13 -3.01 2.14; C10 -1.65 -4.02 3.13; H11 -1.34 -5.05 2.88; H12 -1.27 -3.79 4.15; H13 -2.75 -4.00 3.15; O14 0.34 -3.01 2.12; H15 0.66 -3.94 2.23; Ru(s) -0.20 -0.28 -0.06; Al(s) -1.14 2.20 0.06; Al(s) -2.92 -0.18 0.02; Ru(s) -2.00 -2.64 0.16; Al(s) 0.66 -2.71 0.09"}, "run_times": ["a search for a fragment's poses with the learned potential PET-MAD (79 atoms): 484 s on 16 vCPUs (AMD EPYC).", "relaxations with a learned potential, and not DFT (79 atoms): 8 s on one shared H100.", "rev-vdW-DF2 relaxation of a slab, 6 runs (64 to 79 atoms): 22 to 204 s each on 16 vCPUs (AMD EPYC, Intel Xeon).", "rev-vdW-DF2 single point on a slab, with a search for lower electronic states, 3 runs (64 to 79 atoms): 40 to 566 s each on 16 vCPUs (AMD EPYC, Intel Xeon).", "r²SCAN+rVV10 single point on a slab, with a search for lower electronic states, 2 runs (64 to 79 atoms): 60 to 118 s each on 16 vCPUs (AMD EPYC, Intel Xeon).", "optB88-vdW single point on a slab, with a search for lower electronic states, 2 runs (64 to 79 atoms): 34 to 61 s each on 16 vCPUs (AMD EPYC, Intel Xeon).", "RPBE single point on a slab, with a search for lower electronic states, 2 runs (64 to 79 atoms): 22 to 73 s each on 16 vCPUs (Intel Xeon).", "rev-vdW-DF2 force constants of an adsorbate by finite differences in the DFT code, 3 runs (79 atoms): 385 to 822 s each on 16 vCPUs (AMD EPYC, Intel Xeon)."]}